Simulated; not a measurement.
{"formula": "AgCd2InS4", "space_group": "Cm", "property": "surface energy and band edges", "of": {"face": "(1 1 -1)", "terminations": ["AgInS2, with Cd2S2 at 1.18 Å beneath it as cut", "Cd2S2, with AgInS2 at 1.18 Å beneath it as cut"]}, "method": {"name": "r²SCAN+rVV10 on a slab", "program": "dft"}, "notes": ["The cut breaks 3.6 Cd–S (2.48 to 2.57 Å), 1.8 Ag–S (2.52 Å) and 1.8 In–S (2.53 Å) bonds per nm², for the two new faces together.", "The slab's two sides differ, so its energy and stress are their means, and any pair of numbers is in the order of the terminations.", "The slab is bare and stoichiometric. A learned potential (PET-OMat) chose its cut.", "The remaining notes are on the crystal's structure and ground state.", "r²SCAN+rVV10 puts Cu's and Ag's filled d levels too high, so such a compound's gap is typically 0.6 to 1.1 eV too narrow, and can close."], "caution": "Some of these results are doubtful; see the notes after them.", "structure": {"cell": {"a": 15.053, "b": 4.11, "c": 7.151, "beta": 116.96}, "sites": [["Ag", "2a", 0, 0, 0], ["Cd", "2a", 0.2413, 0, 0.5728], ["Cd", "2a", 0.7507, 0, 0.0965], ["In", "2a", 0.4919, 0, 0.5238], ["S", "2a", 0.1868, 0, 0.1893], ["S", "2a", 0.4279, 0, 0.7795], ["S", "2a", 0.6784, 0, 0.6935], ["S", "2a", 0.9433, 0, 0.2934]], "relaxed_in": "r²SCAN+rVV10", "starting_structure": "a calculated one from the Materials Project", "slab": {"atoms": 40, "thickness_A": 17.8, "surface_cell": {"a": 7.8, "b": 7.95, "gamma": 116.9}}}, "values": {"mean_surface_energy_J_per_m2": null, "ionisation_energy_eV": null, "electron_affinity_eV": null}, "ground_state": {"method": "r²SCAN+rVV10", "program": "dft", "energy_above_hull_meV_per_atom": 27, "magnetic_order": "none"}, "notes_on_the_results": {"notes": ["As cut, the slab has an electric field inside, from a polar cut or from charge that passes between its sides, and it wasn't relaxed. Another termination of this face needn't have one. Such a field tilts a slab's levels, and makes its energy depend on its thickness. So its figures are unreliable, and none is given as a value."], "on_the_method": {"known_error": "None applies, since it gives no value."}}, "run_times": {"this_property": ["The learned potential PET-OMat, first guess at the structure, which DFT may not use (8 atoms): 9 s on 4 vCPUs (Intel Xeon).", "The learned potential PET-OMat, screening and relaxations of candidate slabs, 5 runs (at most 128 atoms): from 54 s (1 face) to 5.2 min (14 faces) on 16 vCPUs, summing to 10 min.", "r²SCAN+rVV10 single point, 19 runs: from 16 s (16 atoms, 96 k-points) to 3.9 min (64 atoms, 49 k-points, cell with vacuum) on 16 vCPUs, summing to 23 min.", "r²SCAN+rVV10 single point (16 atoms, 16 k-points, cell with vacuum): 18 s on 4 vCPUs (AMD EPYC).", "r²SCAN+rVV10 single point, 2 runs (8 atoms): 29 s (168 k-points) and 40 s (160 k-points) on 4 vCPUs (Intel Xeon).", "r²SCAN+rVV10 single point, 3 runs: from 15 s (16 atoms, 28 k-points, cell with vacuum) to 18 s (16 atoms, 96 k-points) on 16 vCPUs (AMD EPYC), summing to 48 s.", "r²SCAN+rVV10 relaxation in a fixed cell (16 atoms, 18 k-points, cell with vacuum, 5 steps): 61 s on 4 vCPUs (AMD EPYC).", "r²SCAN+rVV10 relaxation in a fixed cell, 3 runs (cell with vacuum): from 28 s (24 atoms, 18 k-points, 5 steps) to 81 s (64 atoms, 8 k-points, 6 steps) on 16 vCPUs (AMD EPYC), summing to 2.8 min.", "r²SCAN+rVV10 single point with band energies, 2 runs (cell with vacuum): 50 s (24 atoms, 28 k-points, bands at 32 k-points) and 2.4 min (64 atoms, 12 k-points, bands at 17 k-points) on 16 vCPUs (AMD EPYC).", "r²SCAN+rVV10 single point with band energies, 2 runs (8 atoms, bands at 1 k-point): 13 s (80 k-points) and 15 s (108 k-points) on 4 vCPUs (AMD EPYC).", "HSE06 single point, 3 runs: from 23 s (8 atoms, 80 k-points) to 3.3 min (40 atoms, 6 k-points, cell with vacuum) on 16 vCPUs (AMD EPYC), summing to 4.5 min.", "Together these used 12 vCPU-hours.", "These runs were for 7 cuts of its faces together."]}}